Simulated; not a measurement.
{"formula": "InGeF5", "space_group": "Immm", "property": "refractive index and optical absorption", "method": {"name": "r²SCAN by independent particles, moved to HSE06's gap, without excitons, local fields, phonons or spin–orbit coupling", "program": "dft", "known_error": "In our tests on 54 crystals with direct gaps over 1.2 eV, it missed the refractive index measured below the gap by 3% on average, while Abbe numbers were about a quarter too high, and absorption near the edge was often only half the measured."}, "notes": ["Local fields would lower the index and the absorption most for light polarised perpendicular to its layers. In our tests on four layered semiconductors, that index less the one within the layers was 0.2 to 0.6 too high, so a large birefringence may be half the real one, and a small one many times too small or of the wrong sign.", "The onsets rest on HSE06's gap, which is too narrow in such halides, and leave out excitons, which lower a real edge and so take back part of that error. In our tests on five, that gap lay from 1.5 eV under the measured edge of absorption to 0.3 above it.", "Coordinates of k are in the reciprocal axes of the conventional cell.", "The remaining notes are on the crystal's structure and ground state.", "The gap of a halide in r²SCAN is typically 25 to 35% too narrow, by our tests."], "values": {"refractive_index_at_long_wavelengths": 1.6, "electronic_permittivity": 2.56, "refractive_index_at_589_nm": 1.63, "refractive_index_at_589_nm_by_polarisation": {"along a": 1.63, "along b": 1.6, "along c": 1.65}, "birefringence_at_long_wavelengths": 0.044, "birefringence_at_589_nm": 0.042, "abbe_number": 31, "onset_of_direct_absorption_at_1_per_μm_eV": 5.18, "onset_above_band_gap_eV": 1.14, "onset_of_direct_absorption_at_10_per_μm_eV": 5.29, "direct_absorption_at_589_nm_per_μm": 0, "efficiency_of_an_ideal_solar_cell_0.5_μm_thick_by_direct_absorption_percent": 0.0}, "structure": {"cell": {"a": 4.098, "b": 6.768, "c": 8.292}, "sites": [["In", "2a", 0, 0, 0], ["Ge", "2c", 0.5, 0.5, 0], ["F", "2b", 0, 0.5, 0.5], ["F", "4g", 0, 0.307, 0], ["F", "4i", 0, 0, 0.2502]], "relaxed_in": "r²SCAN", "starting_structure": "a guess, made by putting other elements into a known structure and scaling its cell"}, "ground_state": {"method": "r²SCAN", "program": "dft", "energy_above_hull_meV_per_atom": 145, "magnetic_order": "none"}, "notes_on_the_results": {"notes": ["Every transition is moved up by 1.04 eV, which makes the least direct gap 5.18 eV, as in HSE06. The band gap in HSE06 is 4.04 eV, and without phonons nothing is absorbed between the two.", "The transition across r²SCAN's least direct gap, at a point near k = (0, 0.65, 0), is weak: its Kane energy 2|p|²/m is 0.80 eV, as a mean over polarisations (0.00 along a, 2.4 along b and 0.00 along c). The first transition at that point whose mean Kane energy is 1 eV or more lies 2.45 eV higher.", "Some polarisation reaches 1 per μm at 5.18 eV, and at 5.63 eV all of them do, a spread of 0.46 eV. By axis, it is first reached at 5.63 eV along a, 5.18 eV along b and 5.20 eV along c.", "Up to 12 eV, the mean ε₂, smoothed, has peaks of 3.1 at 6.2 eV, 2.8 at 7.9 eV, 2.6 at 8.9 eV and 1.6 at 11.1 eV."]}, "run_times": {"this_property": ["HSE06 single point with band energies (7 atoms, 45 k-points, bands at 6 k-points): 9 s on 16 vCPUs (AMD EPYC).", "r²SCAN single point with independent-particle optics, 2 runs (7 atoms, 144 k-points): 8 s (1 k-point for the optics, 14 empty bands) and 48 s (25 empty bands) on 4 vCPUs (AMD EPYC).", "Together these used 6.1 vCPU-minutes."]}}